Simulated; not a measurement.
{"formula": "Ba2AuSnSe5", "space_group": "Cmc2_1", "property": "Bader charges", "method": {"name": "r²SCAN+rVV10, with Bader's analysis of the density", "program": "our DFT code", "known_error": "In our tests on over 100 crystals, our DFT code's and VASP's mean charges of an element differed by 0.01 e in the median, and by about 0.3 e at most, in perchlorates, where our DFT code's match a calculation with all the electrons."}, "notes": ["Sites are numbered by element in the order of the structure's list, and are given only where an element's atoms differ by 0.05 e or more.", "A Bader charge is not an oxidation state: in a salt it's usually smaller, and in an alloy it also counts how the atoms share the space.", "Our own script averages the atoms' charges, and gives any maximum of the density on a bond between two like atoms of a non-metal or metalloid to those atoms.", "Electrons between the atoms, as in an electride, count as an atom's unless the density has a maximum there.", "The values leave out spin–orbit coupling."], "values": {"mean_charges_e": {"Ba": 1.44, "Au": -0.04, "Sn": 1.34, "Se": -0.84}, "charges_of_unlike_sites_e": {"Se1": -0.37, "Se2": -0.94, "Se3": -0.94, "Se4": -1.07, "Se5": -0.86}, "mean_basin_volumes_Å3": {"Ba": 26.4, "Au": 27.3, "Sn": 17.7, "Se": 31.6}}, "structure": {"cell": {"a": 4.103, "b": 19.669, "c": 12.68}, "sites": [["Ba", "4a", 0, 0.1204, 0], ["Ba", "4a", 0, 0.1228, 0.3962], ["Au", "4a", 0, 0.4557, 0.1155], ["Sn", "4a", 0, 0.2179, 0.698], ["Se", "4a", 0, 0.0782, 0.7184], ["Se", "4a", 0, 0.286, 0.0505], ["Se", "4a", 0, 0.2883, 0.3442], ["Se", "4a", 0, 0.3521, 0.6981], ["Se", "4a", 0, 0.4984, 0.4354]], "relaxed_in": "r²SCAN+rVV10", "starting_structure": "a calculated one from the Alexandria database"}, "ground_state": {"method": "r²SCAN+rVV10", "program": "our DFT code", "energy_above_hull_meV_per_atom": 94, "magnetic_order": "none"}, "run_times": {"this_property": ["Our DFT code, r²SCAN+rVV10 single point with Bader charges (18 atoms, 180 k-points): 83 s on 16 vCPUs (AMD EPYC)."]}}